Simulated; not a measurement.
{"series": "Permittivity and gap: rutile TiO₂ with 2 Al for Ti and 1 O vacancy in 16 formula units, in the lowest arrangement found, as a (101) film strained towards the lattice of RuO₂", "what_changes": "the share of the misfit", "about": "These values are gathered from the members' own records, and the series may have further members that aren't given here. A pair of members is compared in the methods that have both. The methods disagree on it if two put it in opposite orders, each by more than any stated margin, and it's otherwise too close to tell if one is within that margin. Signs are counted likewise. A percentage is null where the mean size is within the margin. Agreement between methods doesn't show that they're right.", "quantities": [{"quantity": "1000 over the static permittivity normal to the film", "methods_and_checks": ["DFT in VASP at 0 K, in small ordered cells, from structures that the learned potential PET-MAD proposed. Each functional has its own relaxations. A ferroelectric cell's permittivity is that of one frozen domain. So a dopant or strain that makes it more polar can lower it here, and yet raise it at room temperature, by bringing the Curie point nearer. No such permittivity has a check against measurements. Of the checks against measurements that bear on such cells, r²SCAN+rVV10 passed 1 and missed 4, as the members' records say. It missed the check of changes with doping and alloying. A doped cell is one arrangement in one shape of cell, either of which can decide the sign of a change. Undoped rutile TiO₂ is much too soft here. Its permittivity in r²SCAN+rVV10 is about 270 along a and 440 along c, against a measured 90 and 167 at room temperature, and 115 and 251 at 4 K (Samara and Peercy). So it probably turns polar too readily with strain or dopants. In PBEsol even the stress-free crystal distorts, by its vibration at (½, ½, ¼), which the real one doesn't."], "members": [{"member": "0%", "note": "By formal charges, its ions' shifts give a polarisation in µC/cm² of 7.6 in r²SCAN+rVV10, 10.4 in PBEsol and 7.9 in the LDA. Its own record lists a doubt.", "r²SCAN+rVV10": 1.5, "PBEsol": 4.0, "LDA": 3.0}, {"member": "50%", "note": "By formal charges, its ions' shifts give a polarisation in µC/cm² of 7.7 in r²SCAN+rVV10, 8.9 in PBEsol and 7.8 in the LDA. Its own record lists a doubt.", "r²SCAN+rVV10": 2.4, "PBEsol": 2.7, "LDA": 3.7}, {"member": "100%", "note": "By formal charges, its ions' shifts give a polarisation in µC/cm² of 7.7 in r²SCAN+rVV10, 8.1 in PBEsol and 7.8 in the LDA. Its own record lists a doubt.", "r²SCAN+rVV10": 3.1, "PBEsol": 1.6, "LDA": 4.3}], "agreement": {"margin": 0.3, "all methods": {"on_each_member's_sign": {"agree": 3, "disagree": 0}, "on_each_pair's_order": {"agree": 0, "disagree": 3}}, "PBEsol against r²SCAN+rVV10": {"on_each_member's_sign": {"agree": 3, "disagree": 0}, "on_each_pair's_order": {"agree": 0, "disagree": 3}, "mean_difference": 0.433, "mean_absolute_difference_as_percent_of_the_mean_size": 61.4, "mean_absolute_difference_in_changes_between_members_as_percent_of_their_mean_size": 250.0}, "LDA against r²SCAN+rVV10": {"on_each_member's_sign": {"agree": 3, "disagree": 0}, "on_each_pair's_order": {"agree": 3, "disagree": 0}, "mean_difference": 1.33, "mean_absolute_difference_as_percent_of_the_mean_size": 57.1, "mean_absolute_difference_in_changes_between_members_as_percent_of_their_mean_size": 18.8}}}, {"quantity": "1000 over the mean static permittivity", "methods_and_checks": ["DFT in VASP at 0 K, in small ordered cells, from structures that the learned potential PET-MAD proposed. Each functional has its own relaxations. A ferroelectric cell's permittivity is that of one frozen domain. So a dopant or strain that makes it more polar can lower it here, and yet raise it at room temperature, by bringing the Curie point nearer. No such permittivity has a check against measurements. Of the checks against measurements that bear on such cells, r²SCAN+rVV10 passed 1 and missed 4, as the members' records say. It missed the check of changes with doping and alloying. A doped cell is one arrangement in one shape of cell, either of which can decide the sign of a change. Undoped rutile TiO₂ is much too soft here. Its permittivity in r²SCAN+rVV10 is about 270 along a and 440 along c, against a measured 90 and 167 at room temperature, and 115 and 251 at 4 K (Samara and Peercy). So it probably turns polar too readily with strain or dopants. In PBEsol even the stress-free crystal distorts, by its vibration at (½, ½, ¼), which the real one doesn't."], "members": [{"member": "0%", "note": "By formal charges, its ions' shifts give a polarisation in µC/cm² of 7.6 in r²SCAN+rVV10, 10.4 in PBEsol and 7.9 in the LDA. Its own record lists a doubt.", "r²SCAN+rVV10": 2.7, "PBEsol": 5.8, "LDA": 5.1}, {"member": "50%", "note": "By formal charges, its ions' shifts give a polarisation in µC/cm² of 7.7 in r²SCAN+rVV10, 8.9 in PBEsol and 7.8 in the LDA. Its own record lists a doubt.", "r²SCAN+rVV10": 4.3, "PBEsol": 4.4, "LDA": 6.2}, {"member": "100%", "note": "By formal charges, its ions' shifts give a polarisation in µC/cm² of 7.7 in r²SCAN+rVV10, 8.1 in PBEsol and 7.8 in the LDA. Its own record lists a doubt.", "r²SCAN+rVV10": 5.4, "PBEsol": 3.1, "LDA": 7.2}], "agreement": {"margin": 0.3, "all methods": {"on_each_member's_sign": {"agree": 3, "disagree": 0}, "on_each_pair's_order": {"agree": 0, "disagree": 3}}, "PBEsol against r²SCAN+rVV10": {"on_each_member's_sign": {"agree": 3, "disagree": 0}, "on_each_pair's_order": {"agree": 0, "disagree": 3}, "mean_difference": 0.3, "mean_absolute_difference_as_percent_of_the_mean_size": 44.4, "mean_absolute_difference_in_changes_between_members_as_percent_of_their_mean_size": 200.0}, "LDA against r²SCAN+rVV10": {"on_each_member's_sign": {"agree": 3, "disagree": 0}, "on_each_pair's_order": {"agree": 3, "disagree": 0}, "mean_difference": 2.03, "mean_absolute_difference_as_percent_of_the_mean_size": 49.2, "mean_absolute_difference_in_changes_between_members_as_percent_of_their_mean_size": 22.2}}}, {"quantity": "the permittivity between fields of ±1 MV/cm normal to the film", "methods_and_checks": ["DFT in VASP at 0 K, in small ordered cells, from structures that the learned potential PET-MAD proposed. Each functional has its own relaxations. Of the checks against measurements that bear on such cells, r²SCAN+rVV10 passed none and missed 1, as the members' records say. A doped cell is one arrangement in one shape of cell, either of which can decide the sign of a change."], "members": [{"member": "0%", "note": "The field switches it in PBEsol. Its own record lists a doubt.", "r²SCAN+rVV10": 187.0, "PBEsol": 235.0, "LDA": 175.0}, {"member": "50%", "note": "The field switches it in PBEsol. Its own record lists a doubt.", "r²SCAN+rVV10": 181.0, "PBEsol": 229.0, "LDA": 168.0}, {"member": "100%", "note": "The field switches it in PBEsol. Its own record lists a doubt.", "r²SCAN+rVV10": 174.0, "PBEsol": 223.0, "LDA": 162.0}], "agreement": {"margin": 5.2, "all methods": {"on_each_member's_sign": {"agree": 3, "disagree": 0}, "on_each_pair's_order": {"agree": 3, "disagree": 0}}, "PBEsol against r²SCAN+rVV10": {"on_each_member's_sign": {"agree": 3, "disagree": 0}, "on_each_pair's_order": {"agree": 3, "disagree": 0}, "mean_difference": 48.3, "mean_absolute_difference_as_percent_of_the_mean_size": 26.8, "mean_absolute_difference_in_changes_between_members_as_percent_of_their_mean_size": 7.7}, "LDA against r²SCAN+rVV10": {"on_each_member's_sign": {"agree": 3, "disagree": 0}, "on_each_pair's_order": {"agree": 3, "disagree": 0}, "mean_difference": -12.3, "mean_absolute_difference_as_percent_of_the_mean_size": 6.8, "mean_absolute_difference_in_changes_between_members_as_percent_of_their_mean_size": 7.7}}}, {"quantity": "the gap, in eV", "methods_and_checks": ["DFT in VASP at 0 K, in small ordered cells, from structures that the learned potential PET-MAD proposed. Each functional has its own relaxations, but for the hybrids and any G₀W₀, which are on the r²SCAN+rVV10 structures. Of the checks against measurements that bear on such cells, HSE06 passed 1 and missed none, as the members' records say. A doped cell is one arrangement in one shape of cell, either of which can decide the sign of a change."], "members": [{"member": "0%", "note": "Its own record lists a doubt.", "r²SCAN+rVV10": 2.31, "PBEsol": 2.01, "LDA": 1.93, "HSE06": 3.51, "dielectric-dependent hybrid": 3.3}, {"member": "50%", "note": "Its own record lists a doubt.", "r²SCAN+rVV10": 2.32, "PBEsol": 1.99, "LDA": 1.94, "HSE06": 3.52, "dielectric-dependent hybrid": 3.32}, {"member": "100%", "note": "Its own record lists a doubt.", "r²SCAN+rVV10": 2.35, "PBEsol": 2.0, "LDA": 1.98, "HSE06": 3.55, "dielectric-dependent hybrid": 3.34}], "agreement": {"margin": 0.02, "all methods": {"on_each_member's_sign": {"agree": 3, "disagree": 0}, "on_each_pair's_order": {"agree": 0, "disagree": 0, "too_close_to_tell": 3}}, "PBEsol against r²SCAN+rVV10": {"on_each_member's_sign": {"agree": 3, "disagree": 0}, "on_each_pair's_order": {"agree": 0, "disagree": 0, "too_close_to_tell": 3}, "mean_difference": -0.327, "mean_absolute_difference_as_percent_of_the_mean_size": 14.0, "mean_absolute_difference_in_changes_between_members_as_percent_of_their_mean_size": 125.0}, "LDA against r²SCAN+rVV10": {"on_each_member's_sign": {"agree": 3, "disagree": 0}, "on_each_pair's_order": {"agree": 2, "disagree": 0, "too_close_to_tell": 1}, "mean_difference": -0.377, "mean_absolute_difference_as_percent_of_the_mean_size": 16.2, "mean_absolute_difference_in_changes_between_members_as_percent_of_their_mean_size": 25.0}, "HSE06 against r²SCAN+rVV10": {"on_each_member's_sign": {"agree": 3, "disagree": 0}, "on_each_pair's_order": {"agree": 2, "disagree": 0, "too_close_to_tell": 1}, "mean_difference": 1.2, "mean_absolute_difference_as_percent_of_the_mean_size": 51.6, "mean_absolute_difference_in_changes_between_members_as_percent_of_their_mean_size": 0.0}, "dielectric-dependent hybrid against r²SCAN+rVV10": {"on_each_member's_sign": {"agree": 3, "disagree": 0}, "on_each_pair's_order": {"agree": 1, "disagree": 0, "too_close_to_tell": 2}, "mean_difference": 0.993, "mean_absolute_difference_as_percent_of_the_mean_size": 42.7, "mean_absolute_difference_in_changes_between_members_as_percent_of_their_mean_size": 25.0}}}]}